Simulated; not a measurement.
{"formula": "Zr2Rh5Sn", "space_group": "Pbam", "property": "optical response and colour of a metal", "method": {"name": "r²SCAN", "program": "dft", "known_error": "In our tests on 21 metals, its reflectance near 633 nm missed the measured one by 4 percentage points in the median, but by 19 to 28 in copper, TiN and AuAl₂, and in an earlier test by 38 in VN."}, "notes": ["The spectrum is that of independent particles, without local fields or spin–orbit coupling. The free electrons' damping isn't calculated, but taken as 0.1 eV. The transitions between bands are smeared by 0.1 eV, and their lifetimes, which would smooth peaks and dips, are left out.", "A reflectance is a flat surface's at normal incidence, and the colour is that of its mirror reflection in daylight. They and ε are means over polarisations. The film is free-standing and has that mean ε, and the sunlight is AM1.5G. The sphere is far smaller than the wavelength, and a value for a range is a mean over photon energy.", "The lowest plasmon is taken as the first energy at which ε₁ rises through zero with an ε₂ under 2, or under 5 if that zero is sharp. The strongest peak of energy loss can lie far higher. Over 8 eV ε₁ often grazes zero, so the plasmon can be many eV wide, and another zero could have counted. Its energy hasn't been tested against measurement."], "values": {"unscreened_plasma_energy_of_free_electrons_eV": 2.86, "least_unscreened_plasma_energy_over_polarisations_eV": 2.23, "polarisation_of_plasmon_and_onset": "along c", "lowest_plasmon_eV": 13.2, "interband_onset_eV": null, "reflectance_percent": {"450 nm": 55, "550 nm": 56, "633 nm": 57, "650 nm": 57}, "permittivity_at_633_nm": {"ε1": 15, "ε2": 32}, "interband_ε2": {"0.5 eV": 32, "0.75 eV": 22, "1 eV": 24, "1.25 eV": 27, "1.5 eV": 25, "2 eV": 32, "3 eV": 25, "5 eV": 11}, "colour_CIELAB": {"L*": 80, "a*": 0, "b*": 1, "C*": 1}, "sunlight_absorbed_by_an_opaque_piece_percent": 45, "daylight_through_a_10_nm_film_percent": 14, "width_of_hyperbolic_range_eV": 0.0, "absorption_of_a_small_sphere_in_water_um2_per_um3": {"400 to 700 nm": 8.2, "700 to 1350 nm": 3.0}, "mean_interband_ε2_from_800_to_2500_nm": 25}, "structure": {"cell": {"a": 5.605, "b": 11.075, "c": 4.119}, "sites": [["Zr", "4g", 0.184, 0.1416, 0], ["Rh", "2b", 0, 0, 0.5], ["Rh", "4g", 0.2059, 0.3851, 0], ["Rh", "4h", 0.0584, 0.7483, 0.5], ["Sn", "2d", 0, 0.5, 0.5]], "relaxed_in": "r²SCAN", "starting_structure": "a calculated one from the Alexandria database"}, "ground_state": {"method": "r²SCAN", "program": "dft", "energy_above_hull_meV_per_atom": 0, "magnetic_order": "none"}, "notes_on_the_results": {"notes": ["The free electrons' plasma energy is 2.86 eV (3.1 along a, 2.2 along b and 3.2 along c). The plasmon is given for light polarised along c, where the crystal conducts best. That polarisation's ε₁ first rises through zero at 0.77 eV, but with an ε₂ of 28 that is too damped to count as a plasmon. The lowest zero that is sharp, or has little loss, is the plasmon at 13.20 eV.", "Up to 8 eV, the mean ε₂ of the transitions between bands has a local peak of 32 at 2.0 eV. For light polarised along c, the ε₂ of the transitions between bands is already over 1 at 0.3 eV, the lowest energy that is looked at, so no onset is given. A clear window, in which it stays under 1 just above the plasmon, is looked for only where the plasmon lies under 5 eV.", "At 633 nm, depending on the polarisation, it reflects 57% along a, 58% along b and 56% along c, a contrast of 2 points.", "The absorption of a small sphere of it in water has no strong, clear peak between 0.5 and 5 eV, but rises to 51 μm² per μm³ by 5 eV. The sphere's plasmon needs ε₁ near −3.5 and a small ε₂.", "From 0.38 eV to 0.76 eV, ε₁ is negative for one polarisation and positive for another, and that is the widest of several such stretches. But to count as hyperbolic it has to be larger in size than ε₂ in both, and no such range is 0.05 eV wide. Within that stretch it comes nearest at 0.47 eV, where ε is −19 + 38i along a, 14 + 26i along b and −10 + 57i along c."]}, "run_times": {"this_property": ["r²SCAN single point with independent-particle optics (16 atoms, 240 k-points, 120-point k-mesh for the optics, 271 bands, k·p interpolation between the k-points): 5.0 min on 4 vCPUs (Intel Xeon)."]}}